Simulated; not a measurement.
{"formula": "BaPt", "space_group": "Cmcm", "property": "orbital make-up of the electronic states", "method": {"name": "r²SCAN, with Löwdin's projections of the states", "program": "our DFT code", "known_error": "In our tests on 61 crystals, our DFT code and VASP agreed within 0.05 eV on a centre and 1 point on a share nine times in ten, but another choice of orbitals often changes a share by 10 to 60% of itself, and typically moves a centre by 0.1 eV, or by 0.3 for an early metal's d and 0.7 for a metal's p."}, "notes": ["Our DFT code projects the states on free atoms' orbitals, made orthogonal by Löwdin's method, and our own script averages over energy, so counts and shares are approximate.", "A shell's centre is the mean energy of the middle 80% of its filled states, over all its element's atoms, and its marks are the means around their 10% and 90% points. Its count includes its share of the bonds, so a formally empty shell has one too.", "Energies are from the Fermi level, and states are counted down to −12 eV, or −17 for Ba 5p. A shell may have gaps between its marks, so its centre is a mean and needn't be a level. Weight in a distant band can pull a mark far out, and the centre too.", "Densities of states are of both spins, and are converged to about 5%, except beside narrow peaks and in dips. Those at the Fermi level are averaged over about 0.1 eV, so beside a steep edge they take in its tail.", "The empty d shell of Ba is projected on for the shares, and not for the counts.", "The d shell of Ba is wide enough to take in part of the neighbours' states, so its weight at the Fermi level can be too high.", "These states are calculated without spin–orbit coupling, which would split Ba 5p and Pt 5d."], "caution": "Some of these results are doubtful; see the notes after them.", "values": {"filled_shells": {"Ba 5p": {"electrons_per_atom": 6.0, "centre_eV": -13.23, "lower_mark_eV": -13.6, "upper_mark_eV": -12.9}, "Pt 5d": {"electrons_per_atom": 9.5, "centre_eV": -2.08, "lower_mark_eV": -3.1, "upper_mark_eV": -0.9}}, "states_at_the_fermi_level_per_eV_per_atom": 0.084, "mean_states_per_eV_per_atom_in_ranges_from_the_fermi_level": {"−1.5 to 0 eV": 1.14, "−0.3 to 0 eV": 0.21, "0 to 0.3 eV": 0.068, "0 to 1.5 eV": 0.37}, "shares_at_the_fermi_level_percent": {"Pt 5d": 30, "Ba 5d": 28, "the rest": 42}, "states_at_the_fermi_level_per_eV_per_atom_of_its_element": {"Ba 5d": 0.047, "Pt 5d": 0.051}}, "structure": {"cell": {"a": 4.4, "b": 11.614, "c": 4.632}, "sites": [["Ba", "4c", 0, 0.1393, 0.25], ["Pt", "4c", 0, 0.4275, 0.25]], "relaxed_in": "r²SCAN", "starting_structure": "a calculated one from the Alexandria database"}, "ground_state": {"method": "r²SCAN", "program": "our DFT code", "energy_above_hull_meV_per_atom": 50, "magnetic_order": "none"}, "notes_on_the_results": {"notes": ["Within 1.5 eV of the Fermi level the density of states, per eV and atom and averaged over about 0.1 eV, is highest (2.80) at the lower end of that range. Within 1.5 eV of the Fermi level it is lowest (0.051) at +0.05 eV.", "The rest of the states lies in shells that aren't named, such as most elements' outer s, or in no orbital, as between the atoms. At the Fermi level it is so large that the named shells are a poor description. Most metals' empty p shells aren't projected on, so their neighbours' counts and shares take in part of that weight.", "The remaining notes are on the crystal's structure and ground state.", "The crystal lies 50 meV per atom above another structure of this formula, a measured one (COD 4113101) in space group P6_3/mmc."]}, "run_times": {"this_property": ["Our DFT code, r²SCAN single point with density of states, 2 runs (4 atoms, 648 k-points, 3,584-point k-mesh for the density of states): 13 to 14 s each on 16 vCPUs (AMD EPYC).", "Of these, the runs added for the analysis of the shells (methods run: r²SCAN) used 3.7 vCPU-minutes.", "Of these, the runs added for the analysis of the Fermi level (methods run: r²SCAN) used 3.5 vCPU-minutes.", "A calculation may also rest on runs that weren't added for it."]}}